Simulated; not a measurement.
{"formula": "Ag2SnBi", "space_group": "P4/mmm", "property": "Bader charges", "method": {"name": "r²SCAN, with Bader's analysis of the density", "program": "our DFT code", "known_error": "In our tests on over 100 crystals, our DFT code's and VASP's mean charges of an element differed by 0.01 e in the median, and by about 0.3 e at most, in perchlorates, where our DFT code's match a calculation with all the electrons."}, "notes": ["A Bader charge is not an oxidation state: in a salt it's usually smaller, and in an alloy it also counts how the atoms share the space.", "Our own script averages the atoms' charges, and gives any maximum of the density on a bond between two like atoms of a non-metal or metalloid to those atoms.", "Electrons between the atoms, as in an electride, count as an atom's unless the density has a maximum there.", "The values leave out spin–orbit coupling.", "The remaining notes are on the crystal's structure and ground state.", "r²SCAN puts grey tin, the reference for Sn, about 0.1 eV per atom too far below white tin, the metal (against the real difference in Mehl et al., arXiv:2010.07168). So a metal's formation energy can be about 0.1 eV too high for each Sn atom, as our fit to measured intermetallics also finds, with a wide scatter. That changes its energy above the hull only where elemental Sn is a competing phase."], "structure": {"cell": {"a": 3.788, "c": 6.498}, "sites": [["Ag", "2g", 0, 0, 0.2263], ["Sn", "1c", 0.5, 0.5, 0], ["Bi", "1d", 0.5, 0.5, 0.5]], "relaxed_in": "r²SCAN", "starting_structure": "a calculated one from the Alexandria database"}, "values": {"mean_charges_e": {"Ag": -0.12, "Sn": 0.2, "Bi": 0.05}, "mean_basin_volumes_Å3": {"Ag": 20.8, "Sn": 23.4, "Bi": 28.2}}, "ground_state": {"method": "r²SCAN", "program": "our DFT code", "energy_above_hull_meV_per_atom": 195, "magnetic_order": "none"}, "run_times": {"this_property": ["Our DFT code, r²SCAN single point with Bader charges (4 atoms, 2,250 k-points): 24 s on 4 vCPUs (Intel Xeon)."]}}